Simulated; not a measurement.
{"series": "Selective deposition: a molecule's loss from a layer of each inhibitor on bare Mo(110), by H₂O [water]", "what_changes": "the inhibitor", "about": "These values are gathered from the members' own records, and the series may have further members that aren't given here. A pair of members is compared in the methods that have both. The methods disagree on it if two put it in opposite orders, each by more than any stated margin, and it's otherwise too close to tell if one is within that margin. Signs are counted likewise. A percentage is null where the mean size is within the margin. Agreement between methods doesn't show that they're right.", "quantities": [{"quantity": "the energy of the fastest reaction's top, from the reactants, in eV", "methods_and_checks": ["Each member is the first loss from one small, full layer, of a molecule from its better-held half (or of the nearest pairs, for a disulfide). A molecule's going back as it came is left out of the losses by heat. Which sorts were searched depends on what lies near those molecules, such as a proton of the face's, so a difference between members may be their packings' doing. A lower path, or another reaction altogether, may exist. Plane-wave PAW DFT on slabs in the DFT code. Learned potentials proposed the structures, r²SCAN+rVV10 converged them, and any other method is a single point on those. Energies have no zero-point terms. The fastest of the searched reactions is taken for each member, by transition-state theory at 250 °C and 10 Pa, so its sort can change along the series. No rate can exceed the gas's collisions with a site. A star marks what is bound to the surface, and an amorphous face is one small patch, whose sites may not be typical. A product can fall back until its by-product leaves, or until a further step uses it up, which is assumed to take a second. An H atom that splits off an arriving molecule on a metal is assumed not to return. This method's transition states missed our check against measurements: r²SCAN+rVV10 put 18 of 19, mostly of small molecules on silicon and metals, lower against the gas than experiments do, and was off by 0.38 eV on average (76% of their mean size, or 3.7 decades in a rate at 250 °C), and rev-vdW-DF2 by 0.30 eV (59%). A second check judged r²SCAN+rVV10's mean errors by pass marks that we fixed beforehand. Its measurements are mostly of small molecules, and its desorptions mostly of weakly bound ones, near 200 K. The 55 free-energy barriers to desorption from metals were 22% off, mostly too high, which passes, but is no better than guessing one value for all (rev-vdW-DF2 was 30% off, mostly too low, and misses). Without Au and Ag r²SCAN+rVV10's error is 32%, which would miss. The 31 on bare oxides and graphite were 18% off, which passes (rev-vdW-DF2 was 29% off, and misses). The 20 prefactors of desorption were 1.5 decades off, mostly too high, which only just passes, but is no better than guessing one value for all. The 16 free-energy barriers to a first reaction on metals were 26% off, mostly too low, which misses (rev-vdW-DF2 was 26% off, mostly too low, and misses). The 14 free-energy barriers to a layer's decomposition on metals were 51% off, mostly too high, which misses, and is no better than guessing one value for all (rev-vdW-DF2 was 50% off, and misses). The worst was four times too high, in a perfect layer that left its fragments no free site, and 3 more layers gave no value. The 10 chances that a precursor reacts at a collision were 4.2 decades off, too high in 8, which misses, and is no better than guessing one value for all (rev-vdW-DF2 was 4.0 decades off, too high in 8, and misses). About half of those references are our estimates from the dose that saturates a face, whereas the calculation is for its best site. The 12 chances that H₂ or CH₄ reacts at a collision with a metal were 1.6 decades off, too high in 12, which passes (rev-vdW-DF2 was 1.0 decades off, too high in 10, and passes). The 43 full layers' densities were 27% off, which misses. On metals the outcome was right for 42 of 43 molecules that react on heating, and 18 of 27 that leave whole, which misses. Another 5 of its slowest cases hadn't ended. No rate was checked for a precursor of Mo, Ru or Hf, on a native oxide, or for any precursor on a layer. These are calculated steps on ideal slabs, and no forecast of whether or where a film grows, even where the methods agree. A rule that we built on such steps called 22 of 50 published cases of selective deposition rightly (44%), where always saying “no selectivity” gets 25."], "members": [{"member": "BuPO₃H₂ [butylphosphonic acid]", "note": "C₄H₁₀O₃P* + H₂O → BuPO₃H₂ + OH*. A stretch of its way has no located saddle, and a higher one may lie there. In r²SCAN+rVV10 its products lie 0.31 eV above that top, which can matter more to its rate. Its cell is the wider one. The face has rearranged under the bound molecule, in that 1 of its Mo–O bonds parted. The binding includes that, and no barrier to it was searched for. The layer is crowded, in that its weakest molecule gains 1.9 eV less than a lone one in r²SCAN+rVV10. Any one molecule's loss can relieve that, so a fast loss may only thin the layer. ", "r²SCAN+rVV10": 0.54, "rev-vdW-DF2": 0.67, "optB88-vdW": 0.65}, {"member": "BuSH [butanethiol]", "note": "C₄H₉S* + H₂O → BuSH + OH*. A stretch of its way has no located saddle, and a higher one may lie there. In r²SCAN+rVV10 its products lie 1.15 eV above that top, which can matter more to its rate. Its cell is the wider one. The layer is crowded, in that its weakest molecule gains 0.7 eV less than a lone one in r²SCAN+rVV10. Any one molecule's loss can relieve that, so a fast loss may only thin the layer. ", "r²SCAN+rVV10": 0.5, "rev-vdW-DF2": 0.53, "optB88-vdW": 0.49}, {"member": "EtOH [ethanol]", "note": "C₂H₅O* + H₂O → EtOH + OH*. In r²SCAN+rVV10 its products lie 0.83 eV above that top, which can matter more to its rate. Its cell is the wider one. The face has rearranged under the bound molecule, in that 1 of its Mo–O bonds parted. The binding includes that, and no barrier to it was searched for. The layer is crowded, in that its weakest molecule gains 1.0 eV less than a lone one in r²SCAN+rVV10. Any one molecule's loss can relieve that, so a fast loss may only thin the layer. ", "rev-vdW-DF2": -0.46, "optB88-vdW": -0.46}, {"member": "Si(nPr)(OMe)₃ [trimethoxy(propyl)silane]", "note": "C₅H₁₃O₂Si* + H₂O → C₅H₁₄O₂Si + OH*. In r²SCAN+rVV10 its products lie 0.62 eV above that top, which can matter more to its rate. Its cell is the wider one. The layer is crowded, in that its weakest molecule gains 1.0 eV less than a lone one in r²SCAN+rVV10. Any one molecule's loss can relieve that, so a fast loss may only thin the layer. At the end of the path of C₅H₁₃O₂Si* + H₂O → C₅H₁₄O₂Si + OH*, what should leave has one of its H atoms on the metal. So that state isn't the equation's products, and no energy is given for those on the surface. ", "r²SCAN+rVV10": 0.03, "rev-vdW-DF2": 0.13, "optB88-vdW": 0.14}, {"member": "SiMe₂(NMe₂)₂ [bis(dimethylamino)dimethylsilane]", "note": "C₆H₁₇N₂Si* + H₂O → SiMe₂(NMe₂)₂ + OH*. Its cell is the wider one. The face has rearranged under the bound molecule, in that 1 of its Mo–N bonds parted. The binding includes that, and no barrier to it was searched for. The layer is crowded, in that its weakest molecule gains 1.3 eV less than a lone one in r²SCAN+rVV10. Any one molecule's loss can relieve that, so a fast loss may only thin the layer. ", "r²SCAN+rVV10": 0.25, "rev-vdW-DF2": 0.36, "optB88-vdW": 0.3}, {"member": "SiMe₃(NMe₂) [(dimethylamino)trimethylsilane]", "note": "C₅H₁₄NSi* + H₂O → SiMe₃(NMe₂) + OH*. In r²SCAN+rVV10 its products lie 0.27 eV above that top, which can matter more to its rate. Its cell is the wider one. The face has rearranged under the bound molecule, in that 1 of its Mo–H and 1 of its Mo–C bonds parted. The binding includes that, and no barrier to it was searched for. The layer is crowded, in that its weakest molecule gains 0.4 eV less than a lone one in r²SCAN+rVV10. Any one molecule's loss can relieve that, so a fast loss may only thin the layer.", "r²SCAN+rVV10": 0.18, "rev-vdW-DF2": 0.24, "optB88-vdW": 0.16}, {"member": "butanal", "note": "C₄H₇O* + H₂O → butanal + OH*. A stretch of its way has no located saddle, and a higher one may lie there. Its cell is the wider one. The layer is crowded, in that its weakest molecule gains 1.8 eV less than a lone one in r²SCAN+rVV10. Any one molecule's loss can relieve that, so a fast loss may only thin the layer. ", "r²SCAN+rVV10": 0.41, "rev-vdW-DF2": 0.52, "optB88-vdW": 0.53}, {"member": "hexyne [3-hexyne]", "note": "C₆H₉* + H₂O → hexyne + OH*. In r²SCAN+rVV10 its products lie 1.15 eV above that top, which can matter more to its rate. Its cell is the wider one. The layer is crowded, in that its weakest molecule gains 1.1 eV less than a lone one in r²SCAN+rVV10. Any one molecule's loss can relieve that, so a fast loss may only thin the layer. ", "r²SCAN+rVV10": -0.03, "rev-vdW-DF2": 0.06, "optB88-vdW": 0.03}, {"member": "pyridine", "note": "C₅H₄N* + H₂O → pyridine + OH*. In r²SCAN+rVV10 its products lie 0.32 eV above that top, which can matter more to its rate. Its cell is the wider one. The layer is crowded, in that its weakest molecule gains 1.4 eV less than a lone one in r²SCAN+rVV10. Any one molecule's loss can relieve that, so a fast loss may only thin the layer. ", "r²SCAN+rVV10": 0.38, "rev-vdW-DF2": 0.5, "optB88-vdW": 0.53}]}, {"quantity": "the fastest reaction's barrier from the bound molecule, in eV"}, {"quantity": "the fastest reaction's effective free-energy barrier G at 250 °C and 10 Pa, in eV, such that its rate for a site is (kT/h) exp(−G/kT)"}]}